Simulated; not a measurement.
{"material": "A free film of tetragonal (P4₂/nmc) HfO2 with (112) faces, 8 layers of cations thick, at its crystal's own lattice, with 1 × (O replaced by 2 Cl) on each face of the cell", "series": ["A free film of tetragonal (P4₂/nmc) HfO2 with (112) faces, 8 layers of cations thick, at its crystal's own lattice, with both faces ended alike. What changes is the ending.", "A free film of HfO2 with faces that come from the fluorite cube's {110}, 8 layers of cations thick, at its crystal's own lattice, with 1 × (O replaced by 2 Cl) on each face of the cell. What changes is the phase and its face.", "A free film of a compound in the phase tetragonal (P4₂/nmc) with (112) faces, 8 layers of cations thick, at its crystal's own lattice, with 1 × (O replaced by 2 Cl) on each face of the cell. What changes is the compound."], "method": "Plane-wave PAW DFT in VASP 6.6.1, with static nuclei and a 600 eV cutoff, on a neutral periodic film of Hf16O30Cl4 with 14 Å of vacuum and a dipole correction. It was cut from the crystal's r²SCAN+rVV10 structure (indexed on a cell of 3.565, 3.565 and 5.157 Å at 90.0°, 90.0° and 90.0°), with a face of 5.042 × 7.212 Å at 90.0°. Energies are on a 2×1 k-mesh that is shifted off Γ. Levels are on a 2×2 one with Γ, which can miss a band's edge, and so are HSE06's energies, as differences from r²SCAN+rVV10's. One-shot HSE06 is HSE06's energy and levels on r²SCAN+rVV10's orbitals, without self-consistency. There is no vibrational energy, substrate or electrode. The learned potential PET-MAD, with an electrostatic term of ours, relaxed 429 arrangements of a face on 1 cut of the crystal, with the inside held, and then 58 whole films. It also relaxed 5 starts made from the forms that like films take at another thickness or strain, in a smaller cell or in a like compound. With steps from PET-MAD, r²SCAN+rVV10 relaxed 5 structures, and this is the lowest that keeps the phase. The others ended -0.21, -1.04, -1.04 and -1.04 eV from it. One that only DFT keeps may have little or no barrier against leaving its phase. No larger cell was searched, and no other phase unless this film or a like one fell into it. Every atom was free, with no symmetry. The other functionals' values are single points on that structure and on its crystal's. By our own marks, a film keeps its phase if at most a twentieth of its middle layers' bonds break, as few are new, and as vectors they lie within 0.3 Å of the crystal's on average, and keep 40% of the differences between their lengths. A bond that moves by over 1.2 Å counts as broken.", "known_errors": ["We have no measured energy for this sort of ending.", "The crystals' ionisation energies in HSE06, one-shot or self-consistent, against 9 from photoemission on oxides and GaN: 7% off on average (our mark is 10%), and 3 are too large in size; the changes between them are 71% off (mark 50%), and 24 of 27 go the right way. This missed our marks.", "A search with twice the effort, from another seed, found a lower form, by over 0.02 J/m², in 3 of 34 films with an ending or moved ions that keep their phase. The largest gain was 0.09 J/m², or 8% of their mean surface energy.", "The records give the forms so found, but a film with no such start may have missed as much.", "In PBEsol, Quantum ESPRESSO's energies for each area differ from VASP's by 1.1% on average, in 82 of our bare films.", "On average over the 348 of our bare HfO2 films that had both, one-shot HSE06 differs from self-consistent HSE06 by 0.3% in the energy for each area, +0.05 eV (+0.6%) in the ionisation energy and +0.13 eV (+2.5%) in the gap.", "Another code, our DFT code, with its own PAW files, puts the polar, antipolar and tetragonal crystals' r²SCAN+rVV10 energies over the monoclinic's within 2.1 meV per cation of VASP's, and within 3.5%."], "doubts": ["Some of these results are doubtful; see the notes after them."], "thickness_at_the_crystal's_density_nm": 1.44, "r²SCAN+rVV10_phase": "Of the 96 bonds that its middle has as cut, it has broken 2, and it has made 0 new. As vectors they lie 0.20 Å from the crystal's, and have 94% of the differences between their lengths. The coordination there is 6.8. So it keeps its phase. It is only metastable, as another film that was found lies 1.04 eV a cell (65 meV per cation) lower in r²SCAN+rVV10, at the same lattice. Of the 96 bonds that that one's middle has as cut, it has broken 12, and it has made 0 new. As vectors they lie 0.51 Å from the crystal's, and have 121% of the differences between their lengths. The coordination there is 6.8. So it has left its phase, as it was cut. Of the compound's crystals that we calculated, each turned and strained to fit, the nearest to its middle is polar orthorhombic (Pca2₁), with the atoms a root-mean-square 0.10 Å off, and the next is rhombohedral (R3), at 0.29 Å.", "energies": {"about": "The film's energy over that of its crystal and the gases, for the area of its two faces, so it's their mean. The cell takes up 4 HCl and gives off 2 H2O, as free molecules at 0 K.", "surface_energy_J_per_m2": {"r²SCAN+rVV10": 0.764, "r²SCAN": 0.576, "PBEsol": 0.542, "LDA": 0.701, "one-shot HSE06": 0.446, "spread_as_percent_of_the_main_value": 42}, "the_compound's_usual_phase": "monoclinic (P2₁/c)", "the_film's_energy_over_that_phase's_crystal_and_the_gases_meV_per_cation": {"r²SCAN+rVV10": 344.5, "r²SCAN": 311.0, "PBEsol": 288.7, "LDA": 313.4, "one-shot HSE06": 282.0}, "its_own_crystal's_part_of_that_meV_per_cation": {"r²SCAN+rVV10": 127.8, "r²SCAN": 147.5, "PBEsol": 134.8, "LDA": 114.6, "one-shot HSE06": 155.5}, "coverage": "2.75 × (O replaced by 2 Cl) per nm²", "energy_of_the_change_from_the_bare_film_eV": {"for": "each (O replaced by 2 Cl)", "r²SCAN+rVV10": -3.004, "r²SCAN": -2.855, "PBEsol": -2.635, "LDA": -2.751, "one-shot HSE06": -2.83, "methods_agree_on_the_sign": "yes"}}, "r²SCAN+rVV10_stress": {"about": "The film's stress beyond its crystal's, as the mean of its two faces. It's positive where a face would shrink, and x is along the cell's first axis.", "surface_stress_N_per_m": {"xx": -1.64, "yy": 1.89, "xy": -0.65}}, "levels_eV": {"the_top's_vacuum_over_the_bottom's": {"r²SCAN+rVV10": 0.0, "r²SCAN": 0.0, "PBEsol": 0.0, "LDA": 0.0}, "about_the_edges": "Against the vacuum beside each face. The film's own edges are its last filled and first empty levels, wherever in the film they lie. The crystal's edges are those of the bulk, placed by the mean potential at the middle layers' cations, so they leave out surface states and confinement.", "the_film's_own_edges": {"r²SCAN+rVV10": {"top": {"ionisation_energy": 8.43, "electron_affinity": 4.33}, "bottom": {"ionisation_energy": 8.43, "electron_affinity": 4.33}, "gap": 4.1}, "one-shot HSE06": {"top": {"ionisation_energy": 9.06, "electron_affinity": 3.83}, "bottom": {"ionisation_energy": 9.06, "electron_affinity": 3.83}, "gap": 5.24}}, "the_crystal's_edges": {"r²SCAN+rVV10": {"top": {"ionisation_energy": 9.55, "electron_affinity": 4.38}, "bottom": {"ionisation_energy": 9.55, "electron_affinity": 4.38}, "gap": 5.17}, "one-shot HSE06": {"top": {"ionisation_energy": 10.27, "electron_affinity": 3.92}, "bottom": {"ionisation_energy": 10.27, "electron_affinity": 3.92}, "gap": 6.35}}, "change_in_the_crystal's_ionisation_energy_from_the_bare_film_as_the_faces'_mean": {"r²SCAN+rVV10": 3.29, "one-shot HSE06": 3.3, "methods_agree_on_the_sign": "yes"}}, "r²SCAN+rVV10_structure": {"about": "Coordinations are Hoppe's effective ones, with their weighted bond lengths. An anion's charge is Bader's, with its hydrogens'. A face's anions are those down to 1.2 Å under its outer layer of cations.", "space_group_within_0.05_A": "P-1", "its_cut_leaves_two_like_faces": true, "the_crystal": {"coordination": 6.8, "bond_A": 2.143, "bader_charge_e": 2.67, "anions": ["8 O on 4 cations at 2.21 Å, -1.34 e"]}, "layers_of_cations_from_the_top": {"coordination": [5.6, 6.1, 7.1, 6.6, 6.6, 7.1, 6.1, 5.6], "bond_A": [2.164, 2.098, 2.165, 2.135, 2.135, 2.165, 2.099, 2.164], "bader_charge_e": [2.58, 2.64, 2.68, 2.67, 2.67, 2.68, 2.64, 2.58]}, "spacings_between_them_A": [1.678, 1.847, 1.815, 1.789, 1.815, 1.847, 1.678], "their_changes_from_the_crystal's_percent": [-6.9, 2.5, 0.7, -0.8, 0.7, 2.5, -6.9], "each_face's_anions_and_any_foreign_ones_inside": {"top": ["2 Cl on 1 cation at 2.33 Å, -0.61 e", "3 O on 3 cations at 2.08 Å, -1.29 e"], "bottom": ["2 Cl on 1 cation at 2.33 Å, -0.61 e", "3 O on 3 cations at 2.08 Å, -1.29 e"]}, "cell_A": [[5.042, 0.0, 0.0], [0.0, 7.212, 0.0], [0.0, 0.0, 31.0]], "fractional_positions": {"Cl": "0.0331 0.8153 0.7736; 0.1924 0.3745 0.7642; 0.3073 0.5043 0.2359; 0.4678 0.0636 0.2264", "O": "0.6980 0.0893 0.7084; 0.7619 0.5741 0.6953; 0.1731 0.0697 0.6937; 0.2312 0.3721 0.6549; 0.2015 0.7743 0.6490; 0.6967 0.8561 0.6430; 0.7275 0.3016 0.6389; 0.2737 0.0936 0.5945; 0.7841 0.5870 0.5926; 0.2793 0.5469 0.5824; 0.7985 0.0590 0.5762; 0.2615 0.8401 0.5355; 0.7511 0.3462 0.5342; 0.2484 0.2910 0.5247; 0.7588 0.7916 0.5245; 0.7397 0.0878 0.4757; 0.2501 0.5885 0.4754; 0.7474 0.5333 0.4659; 0.2369 0.0394 0.4645; 0.6999 0.8205 0.4240; 0.2193 0.3327 0.4178; 0.7146 0.2924 0.4075; 0.2249 0.7860 0.4056; 0.7710 0.5779 0.3613; 0.8018 0.0233 0.3571; 0.2970 0.1052 0.3511; 0.2671 0.5076 0.3452; 0.3252 0.8099 0.3063; 0.7364 0.3055 0.3048; 0.8005 0.7901 0.2918", "Hf": "0.9505 0.3125 0.7016; 0.9279 0.8510 0.7008; 0.4654 0.0877 0.6522; 0.5145 0.5779 0.6419; 0.0095 0.8232 0.5881; 0.0032 0.3219 0.5868; 0.5088 0.0670 0.5307; 0.5034 0.5714 0.5272; 0.9951 0.3080 0.4730; 0.9898 0.8125 0.4695; 0.4953 0.5577 0.4133; 0.4890 0.0562 0.4120; 0.9840 0.3016 0.3582; 0.0333 0.7917 0.3479; 0.5708 0.0284 0.2993; 0.5479 0.5670 0.2986"}}, "notes_on_the_results": {"doubts": ["Any faces with which it leaves its phase are passed over, so its faces needn't be those that it has at other thicknesses.", "The bare film that its change counts from is only metastable, 0.30 J/m² over one that has left the phase, in r²SCAN+rVV10.", "No barrier towards the lower film was calculated, so this one may only rest on a shoulder on the way there."]}, "run_times": ["a crystal's r²SCAN+rVV10 relaxation in VASP, with steps from PET-MAD, 6 runs (12 atoms): 264 to 519 s each on 8 vCPUs (AMD EPYC).", "a search of the faces with the learned potential PET-MAD, 5 runs (48 to 50 atoms): 199 to 522 s each on 16 vCPUs (AMD EPYC, Intel Xeon).", "a film's r²SCAN+rVV10 relaxation in VASP, with steps from PET-MAD, 16 runs (48 to 50 atoms): 359 to 2,192 s each on 16 vCPUs (AMD EPYC, Intel Xeon).", "relaxations with the learned potential PET-MAD, 6 runs (48 to 50 atoms): 54 to 169 s each on 8 vCPUs (AMD EPYC, Intel Xeon).", "a film's single points in VASP, in r²SCAN+rVV10, r²SCAN, PBEsol and the LDA, with Bader's charges by critic2, 2 runs (48 to 50 atoms): 454 to 530 s each on 16 vCPUs (AMD EPYC, Intel Xeon).", "a film's one-shot HSE06 single point in VASP, after one in r²SCAN+rVV10, 2 runs (48 to 50 atoms): 656 to 748 s each on 16 vCPUs (AMD EPYC, Intel Xeon).", "a crystal's single points in VASP, in r²SCAN+rVV10, r²SCAN, PBEsol and the LDA, with Bader's charges by critic2, 2 runs (12 atoms): 172 to 288 s each on 8 vCPUs (AMD EPYC, Intel Xeon).", "a crystal's one-shot HSE06 single point in VASP, after one in r²SCAN+rVV10, 3 runs (12 atoms): 135 to 157 s each on 8 vCPUs (AMD EPYC).", "a crystal's r²SCAN+rVV10 relaxation in VASP, with steps from PET-MAD, 3 runs (12 to 24 atoms): 415 to 482 s each on 16 vCPUs (AMD EPYC).", "a crystal's single points in VASP, in r²SCAN+rVV10, r²SCAN, PBEsol and the LDA, with Bader's charges by critic2 (12 atoms): 176 s on 16 vCPUs (AMD EPYC).", "a film's HSE06 single point in VASP, after one in r²SCAN+rVV10 (48 atoms): 4,043 s on 32 vCPUs (AMD EPYC).", "a crystal's HSE06 single point in VASP, after one in r²SCAN+rVV10 (12 atoms): 984 s on 32 vCPUs (AMD EPYC).", "a molecule's r²SCAN+rVV10 relaxation in VASP, and its single points in the other functionals, 2 runs (2 to 3 atoms): 239 to 457 s each on 16 vCPUs (AMD EPYC)."]}